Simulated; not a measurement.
{"formula": "TlSn2Cl5", "space_group": "I4/mcm", "property": "spin–orbit splittings at the band edges", "method": {"name": "r²SCAN with spin–orbit coupling", "program": "dft", "known_error": "In our tests on 11 semiconductors with no atom heavier than tellurium, r²SCAN's split-off energies were typically 5% under the measured ones (in Carrier and Wei, arXiv:cond-mat/0403409), while its gaps are usually too narrow, and its spin splittings have had only one test against measurement (Sakano et al., arXiv:1205.3005)."}, "notes": ["The bands, and so the gap, were made self-consistent with spin–orbit coupling, with no atom moved.", "The crystal has an inversion, which with time reversal keeps every level twofold, so no band's spins are split.", "Coordinates of k are in the reciprocal axes of the conventional cell.", "The remaining notes are on the crystal's structure and ground state.", "Without spin–orbit coupling, the gap in r²SCAN+rVV10 of a halide of Tl or Pb is typically about 10% too narrow."], "values": {"r²SCAN_gap_without_the_coupling_eV": 3.2, "r²SCAN_gap_with_the_coupling_eV": 3.14, "valence_top_at": "near k = (0.63, 0.37, 0)", "conduction_bottom_at": "zone-boundary point k = (0, 0, 1)", "valence_spin_splitting_meV": 0, "valence_spin_splitting_coefficient_α_eV_Å": 0, "conduction_spin_splitting_meV": 0, "conduction_spin_splitting_coefficient_α_eV_Å": 0}, "structure": {"cell": {"a": 7.959, "c": 13.709}, "sites": [["Tl", "4a", 0, 0, 0.25], ["Sn", "8h", 0.1744, 0.6744, 0], ["Cl", "4c", 0, 0, 0], ["Cl", "16l", 0.1652, 0.6652, 0.3635]], "relaxed_in": "r²SCAN+rVV10", "starting_structure": "a calculated one, made by putting other elements into a structure from the Materials Project or the Crystallography Open Database and relaxing it with the learned potential PET-OMat"}, "ground_state": {"method": "r²SCAN+rVV10", "program": "dft", "energy_above_hull_meV_per_atom": 0, "magnetic_order": "none"}, "notes_on_the_results": {"notes": ["Without the coupling, neither edge is a threefold level that lies clear of the other bands, so no split-off energy is given."]}, "run_times": {"this_property": ["r²SCAN single point, 2 runs (16 atoms): 19 s (3×3×3 k-mesh) and 38 s (5×5×5 k-mesh) on 4 vCPUs (Intel Xeon).", "r²SCAN single point with band energies, 2 runs (16 atoms, 3×3×3 k-mesh): 9 s (bands at 42 k-points) and 10 s (bands at 50 k-points) on 16 vCPUs.", "r²SCAN single point with band energies, 2 runs (16 atoms, 3×3×3 k-mesh, bands at 10 k-points): 27 to 28 s each on 4 vCPUs (Intel Xeon).", "r²SCAN+SOC single point with band energies (16 atoms, 3×3×3 k-mesh, with a search for the band edges over many further k-points): 11 s on 16 vCPUs (Intel Xeon).", "Together these used 15 vCPU-minutes."]}}